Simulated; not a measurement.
{"formula": "CdSe", "space_group": "P6_3mc", "property": "point defect", "of": {"defect": "Se on Cd's site", "site": ["Cd", "2a", 0, 0, 0]}, "method": {"name": "DD-RSH-CAM supercell at one k-point, with the atoms held where r²SCAN+rVV10 left them after a search in PBEsol, and corrected for its size", "program": "VASP 6.6.1, with our DFT code for the band gap and the permittivities, and pydefect 0.10.1 for the correction", "known_error": "This sort of defect wasn't checked systematically, but donors' levels deeper than 0.1 eV were 0.4 eV from measured ones on average, and anion vacancies' 0.2 eV."}, "notes": ["Charges from +4 to −2 were calculated, in a supercell of 56 atoms whose images lie 11.4 Å apart. There, at one mean-value k-point, away from Γ, VASP relaxed 23 defect structures with PBEsol, and then, with r²SCAN+rVV10, the best at each charge that the defect held. A relaxation stops, often at its first step in the second functional, once it is predicted to gain under 4 meV more in the first or 8 meV in the second, and that gain is counted. One that runs out of steps may have up to 50 meV left. The size correction (after Kumagai and Oba) uses a static permittivity of 9.7 to 9.9 by axis. Of two sites it is on the one that is lowest at a charge of +4, by 0.02 eV in PBEsol. Its other charges were started only there, and on another site its levels may differ.", "The remaining notes are on the crystal's structure and ground state.", "A crystal with this formula and space group has been made, but this one began from another, predicted structure, and needn't have the same arrangement of atoms."], "caution": "Some of these results are doubtful; see the notes after them.", "structure": {"cell": {"a": 4.316, "c": 14.081}, "sites": [["Cd", "2a", 0, 0, 0], ["Cd", "2b", "1/3", "2/3", 0.2501], ["Se", "2a", 0, 0, 0.1877], ["Se", "2b", "1/3", "2/3", 0.4379]], "relaxed_in": "r²SCAN+rVV10", "starting_structure": "a calculated one from the Open Quantum Materials Database"}, "values": {"host_band_gap_eV": 2.06, "stable_charges": [2, 1, 0, -2], "further_charges_may_be_stable": true, "transition_levels": [{"charges": "+2/+1", "above_valence_band_eV": 0.46, "below_conduction_band_eV": 1.6}, {"charges": "+1/0", "above_valence_band_eV": 0.82, "below_conduction_band_eV": 1.24}, {"charges": "0/-2", "above_valence_band_eV": 2.02, "below_conduction_band_eV": 0.03}]}, "ground_state": {"method": "r²SCAN+rVV10", "program": "our DFT code", "energy_above_hull_meV_per_atom": 0, "magnetic_order": "none"}, "notes_on_the_results": {"notes": ["VASP then ran DD-RSH-CAM on five of the defect's structures and on the perfect cell, with the atoms held. Those are the states that were stable in r²SCAN or might become so, and the hybrid hasn't tested any other charge. The valence-band top is the perfect cell's highest level, moved by r²SCAN's step from its k-point to the true top, and the gap of 2.1 eV is DD-RSH-CAM's by our DFT code. DD-RSH-CAM's share of exact exchange falls from 100% at short range to 16% at long range, which is the inverse of the crystal's electronic permittivity, and is half way between at 0.4 Å.", "As the Fermi level rises through the gap, the defect's charge goes from +2 to +1, then 0, then −2. (+2/+1) lies 0.46 eV above the valence-band top and 1.60 eV below the conduction-band bottom. (+1/0) lies 0.82 eV above the valence-band top and 1.24 eV below the conduction-band bottom. (0/−2) lies 2.02 eV above the valence-band top and 0.03 eV below the conduction-band bottom. It takes more than one electron at once, but there the charge −1 lies 0.05 eV higher, so near that a negative U isn't shown.", "Counting from the valence-band top, the study from r²SCAN+rVV10's energies, in HSE06's gap of 1.6 eV, has (+2/+1) at 0.16 eV; (+1/0) at 0.50 eV; (0/−2) at 1.53 eV. That puts (+2/+1) 1.39 eV, (+1/0) 1.06 eV and (0/−2) 0.02 eV below HSE06's conduction-band bottom.", "At a charge of +2, it has 4 Se at 2.55 to 2.63 Å, where Cd had 4 Se at 2.64 Å. At a charge of +1, with one unpaired electron and 81% of the atoms' spin on two Se, it has 4 Se at 2.54 to 3.09 Å, where Cd had 4 Se at 2.64 Å, and lies 0.5 Å off the site. At a charge of 0, it has 3 Se at 2.58 Å, where Cd had 4 Se at 2.64 Å (of which 1 Se is now 3.46 Å away), and lies 1.0 Å off the site. At a charge of −2, it has 2 Se at 2.55 to 2.88 Å and 2 Cd at 2.75 Å, where Cd had 4 Se at 2.64 Å (of which 2 Se are now 3.61 to 3.67 Å away), and lies 1.9 Å off the site, and one Se atom has moved 1.3 Å away from the defect's site.", "That near the conduction-band bottom, and at so high a charge, (0/−2) may not lie in the gap at all, given the error of the correction for the cell's size.", "Places off the site weren't searched at a charge of +4, and so small an ion may lie lower at one. Only the nearest neighbours are listed, so longer bonds may be left out.", "The remaining notes are on the crystal's structure and ground state.", "At its size, the gap in r²SCAN+rVV10 is typically 20 to 40% too narrow, by our tests, and can be under half the real one."]}, "run_times": {"this_property": ["Our DFT code, r²SCAN DFPT permittivity and Born charges with their ground state (8 atoms, 147 k-points, 400-point k-mesh for the density and further k-points of its own for the field's response): 69 s on 16 vCPUs (AMD EPYC).", "Our DFT code, RPA@r²SCAN dielectric matrix at one q-point with its ground state (8 atoms, 4 k-points, 948 empty bands, 150 eV screening cutoff): 21 s on 16 vCPUs (AMD EPYC).", "Our DFT code, DD-RSH-CAM single point (8 atoms, 98 k-points): 50 s on 16 vCPUs (AMD EPYC).", "Our DFT code, r²SCAN single point, 2 runs (8 atoms): 8 s (54 k-points) and 14 s (243 k-points) on 4 vCPUs (AMD EPYC).", "Our DFT code, r²SCAN single point with band energies, 3 runs (8 atoms): from 9 s (54 k-points, bands at 3 k-points) to 13 s (54 k-points, bands at 46 k-points) on 4 vCPUs (AMD EPYC), summing to 34 s.", "Our DFT code, HSE06 single point (8 atoms, 98 k-points): 45 s on 16 vCPUs (AMD EPYC).", "Our DFT code, r²SCAN DFPT Γ-point phonons, permittivity and Born charges with their ground state (8 atoms, 147 k-points, 400-point k-mesh for the density and further k-points of its own for the field's response): 86 s on 16 vCPUs (AMD EPYC).", "pydefect, finite-size charge corrections, 26 runs: 2 to 3 s each on 4 vCPUs, summing to 58 s.", "Its runs, timed or not, include those on the perfect crystal, and the semilocal search for the defect's structures."]}}